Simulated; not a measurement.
{"formula": "Fr2Ag2HfSe4", "space_group": "C222", "property": "spin–orbit splittings at the band edges", "method": {"name": "r²SCAN with spin–orbit coupling", "program": "dft", "known_error": "In our tests on 11 semiconductors with no atom heavier than tellurium, r²SCAN's split-off energies were typically 5% under the measured ones (in Carrier and Wei, arXiv:cond-mat/0403409), while its gaps are usually too narrow, and its spin splittings have had only one test against measurement (Sakano et al., arXiv:1205.3005)."}, "notes": ["The bands, and so the gap, were made self-consistent with spin–orbit coupling, with no atom moved.", "Coordinates of k are in the reciprocal axes of the conventional cell.", "The remaining notes are on the crystal's structure and ground state.", "Nearly all the compounds of Fr from which the hull is built are copies of like elements' compounds, so a missing competing phase is likelier than usual.", "r²SCAN+rVV10 puts Cu's and Ag's filled d levels too high, so such a compound's gap is typically 0.6 to 1.1 eV too narrow, and can close."], "values": {"r²SCAN_gap_without_the_coupling_eV": 2.18, "r²SCAN_gap_with_the_coupling_eV": 2.17, "valence_top_at": "near k = (0.49, 0, 0.5)", "conduction_bottom_at": "Γ", "valence_spin_splitting_meV": 18, "conduction_spin_splitting_meV": 0, "conduction_spin_splitting_coefficient_α_eV_Å": "under 0.05"}, "structure": {"cell": {"a": 6.302, "b": 14.491, "c": 6.292}, "sites": [["Fr", "4k", 0.25, 0.25, 0.2705], ["Ag", "2a", 0, 0, 0], ["Ag", "2c", 0.5, 0, 0.5], ["Hf", "2b", 0, 0.5, 0], ["Se", "8l", 0.2306, 0.3976, 0.7712]], "relaxed_in": "r²SCAN+rVV10", "starting_structure": "a guess, made by putting other elements into another crystal's structure, with its cell estimated from like compounds, by learned potentials and a fit to DFT's volumes"}, "ground_state": {"method": "r²SCAN+rVV10", "program": "dft", "energy_above_hull_meV_per_atom": 0, "magnetic_order": "none"}, "notes_on_the_results": {"notes": ["Without the coupling, the valence edge at the zone-boundary point k = (0.5, 0.5, 0.5) has three levels within 292 meV. With it, the second pair of levels there lies 251 meV lower than the first, and the third 313 meV lower. The closest fit to one threefold level has a split-off energy of 74 meV. That doesn't count as a value, since unrelated levels can fit an energy so far under their spread by chance.", "Without the coupling, the conduction edge isn't a threefold level that lies clear of the other bands, so it gets no split-off energy.", "Spins at the valence edge: the band's two branches lie 18 meV apart, with their spins along [1 0 0]. The edge is a valley away from the k-points at which time reversal makes them meet, so it has no linear coefficient. Of such points the band comes nearest to the edge at the zone-boundary point k = (0.5, 0.5, 0.5), 9.2 meV lower, near which its branches part by 2αk, with α of 0.11 eV Å roughly along [3 2 0], 0.05 along [0 0 1], and next to nothing at right angles to both.", "Spins at the conduction edge: the band's two branches lie within 1 meV of each other. Near Γ they have no splitting that is linear in k, or one with a coefficient under 0.05 eV Å. The fit gives about 0.029, which is too small to be resolved here."]}, "run_times": {"this_property": ["r²SCAN single point, 2 runs (9 atoms): 29 s (36 k-points) and 62 s (144 k-points) on 4 vCPUs (Intel Xeon).", "r²SCAN single point with band energies, 2 runs (9 atoms, 36 k-points): 44 s (bands at 20 k-points) and 94 s (bands at 63 k-points) on 4 vCPUs (Intel Xeon).", "r²SCAN+SOC single point with band energies (9 atoms, 36 k-points, with a search for the band edges over many further k-points): 13 min on 16 vCPUs (Intel Xeon).", "Together these used 3.7 vCPU-hours."]}}